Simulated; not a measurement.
{"formula": "Fr2AmO4", "space_group": "I4/mmm", "property": "refractive index and optical absorption", "method": {"name": "r²SCAN by independent particles, moved to HSE06's gap, without excitons, local fields, phonons or spin–orbit coupling", "program": "dft", "known_error": "We have no test on magnets, and in our tests on 54 other crystals with direct gaps over 1.2 eV, it missed the refractive index measured below the gap by 3% on average."}, "notes": ["Spin–orbit coupling, which is left out, splits a partly filled f shell, and may change the gap and this spectrum markedly.", "The onsets share the error of HSE06's gap. We have no test on such magnets, and in our tests on four magnetic dioxides of actinides HSE06 missed the measured gap by 0.3 eV on average.", "The remaining notes are on the crystal's structure and ground state.", "Rough estimates, from structures that learned potentials relaxed, put some other structures of this formula higher, and DFT didn't calculate them.", "Nearly all the compounds of Am and Fr from which the hull is built are copies of like elements' compounds, so a missing competing phase is likelier than usual.", "A partly filled 5f shell has several states in r²SCAN, and a calculation can end in one that is up to 0.1 eV per atom above the lowest, with another gap and another ranking of the magnetic orders. In our tests against measurement, r²SCAN bound trivalent americium too weakly, by about 0.8 eV for each Am atom, and tetravalent by 0.4. So it can make americium divalent where it really isn't.", "The ground state's moments on americium are the spins alone, without the orbital moments that spin–orbit coupling brings. In trivalent americium, the usual kind, the orbital moment cancels the spin, so americium may really have no moment.", "r²SCAN puts the filled 5f levels of americium too high and the empty ones too low, so the real gap may be much wider than r²SCAN's, as it was by 1.5 to 2 eV in our tests of three dioxides.", "r²SCAN can choose the wrong magnetic order, or give one to a crystal that really has none."], "caution": "Some of these results are doubtful; see the notes after them.", "structure": {"cell": {"a": 4.428, "c": 15.329}, "sites": [["Fr", "4e", 0, 0, 0.3496], ["Am", "2a", 0, 0, 0], ["O", "4c", 0, 0.5, 0], ["O", "4e", 0, 0, 0.1217]], "relaxed_in": "r²SCAN", "starting_structure": "a guess, made by putting other elements into another crystal's structure, with its cell estimated from like compounds, by learned potentials and a fit to DFT's volumes"}, "values": {"refractive_index_at_long_wavelengths": 2.18, "electronic_permittivity": 4.78, "refractive_index_at_589_nm": 2.62, "refractive_index_at_589_nm_by_polarisation": {"across c": 2.89, "along c": 2.27}, "birefringence_at_long_wavelengths": 0.316, "birefringence_at_589_nm": 1.464, "abbe_number": null, "onset_of_direct_absorption_at_1_per_μm_eV": 1.82, "onset_above_band_gap_eV": 0.16, "onset_of_direct_absorption_at_10_per_μm_eV": 2.23, "direct_absorption_at_589_nm_per_μm": 3.1, "efficiency_of_an_ideal_solar_cell_0.5_μm_thick_by_direct_absorption_percent": 23.4}, "ground_state": {"method": "r²SCAN", "program": "dft", "energy_above_hull_meV_per_atom": 0, "magnetic_order": "antiferromagnetic", "kind_of_order_is_decided_in_this_method": false}, "notes_on_the_results": {"notes": ["Every transition is moved up by 1.09 eV, which makes the least direct gap 1.79 eV, as in HSE06. The band gap in HSE06 is 1.66 eV, and without phonons nothing is absorbed between the two.", "The transition across r²SCAN's least direct gap is forbidden or nearly so: its Kane energy 2|p|²/m is under 0.01 eV. The first transition at that point whose mean Kane energy is 1 eV or more lies 2.71 eV higher.", "Some polarisation reaches 1 per μm at 1.80 eV, and each has done so by 2.28 eV. But they don't all reach it at once until 2.64 eV. By axis, it is first reached at 1.81 eV across c and 2.27 eV along c.", "Up to 9 eV, the mean ε₂, smoothed by 0.1 eV, has 6 peaks, of which the lowest in energy and the most prominent are 3.9 at 2.3 eV, 3.1 at 5.1 eV, 2.8 at 7.3 eV and 5.9 at 8.0 eV.", "Light of 589 nm lies above the direct gap, so the index there is the real part of a complex one, which we haven't tested and which can change fast with the wavelength. The mean index doesn't rise from 656 nm to 486, where it is 2.52 and 2.10, so it has no Abbe number.", "The mean indices, the absorption, its onsets and the efficiency are from n and k averaged over the three principal polarisations, whose permittivities are the eigenvalues of the complex tensor. The electronic permittivity is the mean of those eigenvalues in the static limit, and so needn't be the mean index squared. At 589 nm the three polarisations have indices of 2.06, 2.27 and 3.53, and coefficients 4πk/λ of 0.12, 0.02 and 9.1 per μm. The calculated state has less symmetry than the space group, so the principal polarisations aren't those that the space group singles out, and this spectrum is that of one domain. A figure across c is from ε averaged over that plane. The onsets that are given for single polarisations are for linear ones, which needn't be these. Where the polarisations differ much, a real film or powder can be far from their mean, depending on its grains' size and orientation.", "Sunlight (AM1.5G) offers 23.6 mA/cm² above the band gap of 1.66 eV, of which a film 500 nm thick on a mirror, with no reflection at its front, absorbs 18.7 by direct transitions. With only the radiative loss of a perfect absorber with that gap, a film's efficiency would be 23.4%. That is as uncertain as the absorption near the edge.", "The shift exceeds the gap that it corrects, so the strength of the absorption near the edge is uncertain. Where that absorption is strong, the index is uncertain too, even at long wavelengths. In a magnet one shift for all transitions is crude, and those within an ion's own shell, which colour many such crystals, are missing. With Am, spin–orbit coupling could lower the edge by anything from almost nothing to about 1.2 eV, and no value from this spectrum is corrected for that. If p, d or f levels of Am form a band edge, spin–orbit coupling mixes them, which can brighten a weak or forbidden transition, though not one that parity forbids, and can shrink the spread between polarisations. r²SCAN misplaces the f levels of Am, so the transitions from or to them are unreliable.", "The order of its spins splits polarisations that the given structure makes alike, so the spread of the onsets is unsure, and the birefringence may owe something to that order.", "The remaining notes are on the crystal's structure and ground state.", "The magnetic order is undecided, since the states that were compared may fill their orbitals differently."]}, "run_times": {"this_property": ["HSE06 single point with band energies (14 atoms, 25 k-points, bands at 6 k-points, spin-polarised): 9.5 min on 32 vCPUs (Intel Xeon).", "PBEsol+U single point, 6 runs (14 atoms, 12 k-points, spin-polarised): 28 to 41 s each on 4 vCPUs (Intel Xeon), summing to 3.4 min.", "PBEsol+U search for the lowest filling of the orbitals (14 atoms, 12 k-points, spin-polarised, light settings): 3.0 min on 4 vCPUs (Intel Xeon).", "HSE06 single point (14 atoms, 25 k-points, spin-polarised): 6.6 min on 16 vCPUs (Intel Xeon).", "r²SCAN single point with independent-particle optics, 2 runs (14 atoms, 144 k-points, spin-polarised): 59 s (1 k-point for the optics, 45 empty bands) and 86 min (81 empty bands, k·p interpolation between the k-points) on 16 vCPUs (Intel Xeon).", "Together these used 31 vCPU-hours."]}}